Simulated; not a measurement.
{"formula": "CuPuBr5", "space_group": "C2/c", "property": "Bader charges", "method": {"name": "r²SCAN+U+rVV10 (U = 3 eV on Cu), with Bader's analysis of the density", "program": "our DFT code", "known_error": "In our tests on over 100 crystals, our DFT code's and VASP's mean charges of an element differed by 0.01 e in the median, and by about 0.3 e at most, in perchlorates, where our DFT code's match a calculation with all the electrons."}, "notes": ["Sites are numbered by element in the order of the structure's list, and are given only where an element's atoms differ by 0.05 e or more.", "A Bader charge is not an oxidation state: in a salt it's usually smaller, and in an alloy it also counts how the atoms share the space.", "Our own script averages the atoms' charges, and gives any maximum of the density on a bond between two like atoms of a non-metal or metalloid to those atoms.", "The values leave out spin–orbit coupling.", "The remaining notes are on the crystal's structure and ground state.", "A partly filled 5f shell has several states in r²SCAN, and a calculation can end in one that is up to 0.1 eV per atom above the lowest, with another gap and another ranking of the magnetic orders.", "r²SCAN puts the filled 5f levels of plutonium too high and the empty ones too low, so the real gap may be much wider than r²SCAN's, as it was by 1.5 to 2 eV in our tests of three dioxides.", "r²SCAN+U+rVV10 can choose the wrong magnetic order, or give one to a crystal that really has none."], "caution": "The crystal's structure or ground state is in some doubt; see the notes after the results.", "structure": {"cell": {"a": 10.699, "b": 9.32, "c": 10.413, "beta": 117.55}, "sites": [["Cu", "4e", 0, 0.1434, 0.25], ["Pu", "4c", 0.25, 0.25, 0], ["Br", "4e", 0, 0.6745, 0.25], ["Br", "8f", 0.1147, 0.3154, 0.1599], ["Br", "8f", 0.1649, 0.0314, 0.4715]], "relaxed_in": "r²SCAN+U+rVV10 (U = 3 eV on Cu)", "starting_structure": "a calculated one from the Alexandria database"}, "values": {"mean_charges_e": {"Cu": 0.6, "Pu": 2.04, "Br": -0.53}, "charges_of_unlike_sites_e": {"Br1": -0.58, "Br2": -0.51, "Br3": -0.52}, "mean_basin_volumes_Å3": {"Cu": 15.9, "Pu": 19.6, "Br": 38.3}}, "ground_state": {"method": "r²SCAN+U+rVV10", "program": "our DFT code", "energy_above_hull_meV_per_atom": 73, "magnetic_order": "ferromagnetic"}, "notes_on_the_results": {"notes": ["The remaining notes are on the crystal's structure and ground state.", "The ground state's moments on plutonium are the spins alone, without the orbital moments that spin–orbit coupling brings. The real moments on plutonium, and their order, may be quite different, or they may vanish."]}, "run_times": {"this_property": ["Our DFT code, r²SCAN+U+rVV10 single point with Bader charges (14 atoms, 96 k-points, spin-polarised): 2.1 min on 16 vCPUs (Intel Xeon)."]}}